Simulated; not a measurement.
{"material": "amorphous SiO₂/largely crystalline HfO₂ with an oxide layer of Lu", "family": "dipole layers between amorphous silica and largely crystalline hafnia", "design": {"dopant": "Lu", "codopant": null, "share": 50}, "added_cations_1e14_per_cm2": {"Lu": 7.26}, "method": "Learned potentials made this structure. NEP89 quenched the two films, and PET-MAD relaxed them, and then, with every mass set to 25 u, melted the middle of the stack at 5000 K, held it at 3200 K for 4.5 ps, cooled it to 1400 K in 9 ps and then to 100 K, and relaxed it. r²SCAN at 500 eV (PAW, Γ point, dipole correction) then relaxed it for up to 12 steps, towards 0.12 eV/Å. Atoms tagged 0 stayed where the potentials put them, and those tagged 2 moved as one body. The undoped stacks' and crystalline oxides' values were calculated beforehand in the DFT code, with the same PAW files. A threshold shift is the vacuum step of a blank, which is the same stack with a layer of HfO₂, less this stack's.", "check_against_measurements": "This method missed its check: for six elements, differences between mean shifts were 0.32 V off, where 0.25 was allowed and predicting no change gives 0.44. That supports a large change's direction, and not its size. The other quantities are unchecked. No measured shift was compared for Lu.", "limits": "There is no silicon channel, gate metal or fixed charge, and the layer was put at the interface by hand. The potentials have no explicit long-range electrostatics. PET-MAD's energies favour large dipoles more than r²SCAN's do, so it probably exaggerates differences between layers. The slab's free faces can set its gap. The melt's height is fixed by an assumed volume for each oxide, which the added thickness mostly repeats.", "note": "This is one small glass. Its step scatters from glass to glass by 0.6 to 1.2 V, depending on the layer, so only the mean of many is a prediction. A state's shares are as the DFT code divides it among the atoms, and another division would give other shares.", "zero_of_the_shifts": "The blank only adds HfO₂ to HfO₂, which should shift nothing, yet its vacuum step lies 0.26 ± 0.05 V from that of the stack with no layer, for an unknown cause. So the zero of these shifts is unsure by about that much, and those from the blank were mostly more negative than the measured ones. This layer's mean shift is negative from the blank and positive from the stack with no layer, so the calculation doesn't show which way it moves a threshold.", "threshold_shift_of_all_cells_V": {"mean": -0.252, "standard_error": 0.076, "cells": 128, "mean_from_the_stack_with_no_layer": 0.013}, "r2SCAN": {"vacuum_step_hafnia_less_silica_eV": -0.443, "slab_gap_eV": 3.963, "highest_filled_state_shares": {"O": 0.96, "Si": 0.0, "Hf": 0.04, "Lu": 0.0}, "lowest_empty_state_shares": {"O": 0.6, "Si": 0.06, "Hf": 0.13, "Lu": 0.22}, "threshold_shift_V": -1.382, "largest_force_left_eV_per_angstrom": 0.691, "dopants": {"Lu": {"effective_coordination_number": 5.14, "oxygen_bond_angstrom": 2.221, "share_of_its_oxygens_on_Si": 0.42, "share_of_its_oxygens_on_Hf": 0.76}}, "Si_O_Si_bridges": 41, "oxygens_on_one_Si": 14, "O_O_bonds": 0}, "structure_from_the_learned_potentials": {"cell_angstrom": [10.5, 10.5, 29.0], "elements": "O Si O O O O O O Si Si O O O Si O O O Si O O Si O O O Si Si O Si Si Si Si O O O O O O Si Si O Si O Si O O O O O Si Si O O O Si O O O Si O O Si O Si O O Si Si O O O O O Hf O O O Hf O O O O O O O O O Hf O Hf O O O O O O O Hf O O O O O Hf O Hf O O O Hf O Hf Hf Hf O O O Hf O Hf Hf O O O Hf Hf O Hf O Hf O O Hf O O O Hf O Hf Hf Hf O Hf O O Lu Lu Lu O O Lu O O O O Lu Lu Lu O O O O O Lu O", "tags": "11000011000111110101000110110001100010001001010111000100100101010110100021211122221122221212212211122111121222221212111121122122212211111212211111111111111111111111", "positions_angstrom": [[0.81, 2.158, 13.058], [0.78, 1.161, 9.313], [7.84, 9.416, 5.689], [8.157, 5.403, 7.478], [1.144, 0.239, 5.936], [3.814, 4.537, 5.676], [6.534, 8.813, 10.382], [6.617, 0.87, 9.777], [5.002, 1.686, 6.211], [2.759, 5.348, 6.639], [5.724, 2.92, 5.465], [2.943, 3.205, 11.798], [4.278, 10.036, 9.841], [2.912, 9.615, 10.641], [10.457, 6.031, 16.47], [5.207, 4.376, 12.317], [7.448, 3.324, 8.987], [10.004, 3.614, 10.962], [1.737, 1.59, 8.058], [2.437, 8.119, 10.286], [8.158, 5.497, 5.85], [0.932, 2.723, 5.738], [3.029, 6.828, 6.057], [9.374, 4.734, 9.928], [9.765, 8.916, 11.869], [9.995, 9.21, 8.741], [9.82, 8.646, 10.247], [1.656, 3.504, 12.756], [6.322, 9.556, 6.255], [4.019, 7.942, 6.673], [8.679, 4.283, 8.528], [0.507, 8.076, 12.518], [0.712, 4.507, 11.726], [1.177, 5.092, 6.538], [6.14, 9.698, 7.873], [0.122, 8.522, 5.693], [0.939, 2.887, 16.589], [4.744, 5.787, 8.535], [5.435, 4.437, 5.92], [9.903, 0.354, 8.791], [5.086, 5.844, 11.695], [5.652, 0.36, 5.594], [0.051, 3.935, 6.315], [3.08, 9.684, 12.301], [9.838, 3.474, 7.71], [5.048, 2.911, 10.15], [8.956, 8.503, 7.729], [1.716, 0.229, 10.305], [1.179, 1.427, 15.951], [6.169, 2.303, 9.146], [4.578, 7.365, 8.109], [5.369, 8.294, 5.841], [9.338, 4.465, 5.362], [6.769, 8.228, 11.861], [8.583, 6.984, 5.45], [2.973, 9.179, 6.582], [0.28, 2.455, 10.131], [1.333, 9.26, 6.539], [5.412, 1.902, 7.756], [1.96, 4.417, 14.027], [9.041, 8.372, 6.107], [6.451, 6.647, 11.976], [1.845, 1.586, 6.438], [8.301, 8.392, 12.359], [5.596, 4.886, 7.482], [4.568, 2.996, 11.706], [5.857, 9.966, 9.449], [3.397, 1.702, 6.028], [8.885, 8.408, 15.18], [3.217, 5.222, 8.221], [0.969, 8.95, 8.096], [6.674, 5.241, 5.221], [6.586, 7.847, 23.353], [8.817, 7.79, 17.798], [0.043, 6.108, 23.726], [1.554, 2.259, 19.294], [7.133, 9.3, 14.745], [1.15, 8.206, 17.884], [2.485, 9.604, 23.773], [5.29, 9.596, 23.722], [2.803, 4.349, 21.949], [0.084, 4.36, 21.763], [6.48, 9.696, 19.097], [9.039, 2.538, 20.139], [2.485, 6.098, 23.767], [8.059, 0.85, 21.962], [6.585, 0.847, 23.349], [7.731, 9.601, 23.779], [10.252, 2.942, 18.558], [0.09, 0.851, 21.766], [5.068, 9.885, 15.446], [0.035, 2.612, 23.717], [2.809, 0.849, 21.958], [3.593, 4.861, 17.466], [5.34, 7.841, 21.764], [8.062, 7.854, 21.968], [4.621, 7.858, 19.641], [4.069, 7.95, 17.691], [5.876, 8.879, 13.046], [5.332, 4.346, 21.756], [2.479, 2.603, 23.768], [3.689, 6.2, 20.086], [7.328, 3.168, 16.649], [8.923, 9.578, 20.096], [4.966, 6.251, 16.751], [0.092, 7.865, 21.773], [8.392, 2.894, 15.026], [8.056, 4.355, 21.956], [3.923, 6.098, 22.24], [7.726, 2.6, 23.768], [9.174, 6.104, 22.252], [1.335, 4.353, 23.346], [2.614, 9.206, 16.937], [5.338, 0.843, 21.761], [4.018, 2.519, 20.07], [5.288, 6.092, 23.718], [7.858, 7.912, 19.589], [10.406, 0.751, 15.093], [0.045, 6.594, 18.396], [5.812, 0.299, 17.398], [5.284, 2.599, 23.715], [6.234, 6.936, 18.876], [2.321, 9.037, 14.992], [1.341, 7.854, 23.356], [1.336, 0.853, 23.351], [3.634, 9.561, 20.151], [3.925, 9.6, 22.245], [7.731, 6.097, 23.777], [9.169, 2.604, 22.243], [6.801, 1.814, 18.333], [0.041, 9.612, 23.737], [3.92, 2.6, 22.238], [6.574, 4.994, 16.429], [6.307, 7.457, 15.579], [5.65, 2.005, 16.13], [9.096, 1.73, 13.574], [3.6, 6.479, 15.355], [6.581, 4.348, 23.344], [2.978, 0.967, 19.634], [9.178, 9.604, 22.257], [2.81, 7.852, 21.961], [8.054, 0.863, 19.62], [0.944, 4.832, 18.712], [8.835, 4.01, 17.67], [4.597, 1.257, 14.536], [4.053, 8.124, 14.014], [1.394, 10.434, 13.404], [7.533, 10.205, 16.537], [2.495, 1.305, 14.984], [1.749, 6.704, 11.548], [8.95, 2.995, 11.994], [3.756, 0.295, 17.844], [1.243, 0.232, 17.086], [4.996, 1.779, 12.613], [8.298, 6.555, 16.083], [1.86, 4.94, 16.042], [2.9, 4.294, 19.444], [9.183, 6.449, 19.965], [9.417, 1.048, 18.119], [5.044, 5.712, 10.079], [7.591, 0.494, 13.808], [9.963, 10.434, 12.393], [9.645, 9.746, 16.826], [3.775, 6.623, 12.32]]}, "structure_after_r2SCAN": {"cell_angstrom": [10.5, 10.5, 29.0], "elements": "O Si O O O O O O Si Si O O O Si O O O Si O O Si O O O Si Si O Si Si Si Si O O O O O O Si Si O Si O Si O O O O O Si Si O O O Si O O O Si O O Si O Si O O Si Si O O O O O Hf O O O Hf O O O O O O O O O Hf O Hf O O O O O O O Hf O O O O O Hf O Hf O O O Hf O Hf Hf Hf O O O Hf O Hf Hf O O O Hf Hf O Hf O Hf O O Hf O O O Hf O Hf Hf Hf O Hf O O Lu Lu Lu O O Lu O O O O Lu Lu Lu O O O O O Lu O", "tags": "11000011000111110101000110110001100010001001010111000100100101010110100021211122221122221212212211122111121222221212111121122122212211111212211111111111111111111111", "positions_angstrom": [[1.135, 2.432, 12.929], [0.79, 1.151, 9.305], [7.84, 9.416, 5.689], [8.157, 5.403, 7.478], [1.144, 0.239, 5.936], [3.814, 4.537, 5.676], [6.656, 8.881, 10.369], [6.59, 0.912, 9.796], [5.002, 1.686, 6.211], [2.759, 5.348, 6.639], [5.724, 2.92, 5.465], [3.033, 3.783, 11.535], [4.303, 9.979, 9.715], [2.937, 9.522, 10.473], [11.223, 6.536, 16.252], [5.45, 4.41, 12.226], [7.448, 3.324, 8.987], [10.076, 3.666, 10.904], [1.737, 1.59, 8.058], [2.45, 8.039, 10.118], [8.158, 5.497, 5.85], [0.932, 2.723, 5.738], [3.029, 6.828, 6.057], [9.373, 4.753, 9.902], [10.018, 8.946, 11.911], [9.995, 9.21, 8.741], [9.864, 8.724, 10.274], [1.808, 3.842, 12.618], [6.322, 9.556, 6.255], [4.019, 7.942, 6.673], [8.679, 4.283, 8.528], [0.588, 7.865, 12.418], [0.711, 4.651, 11.612], [1.177, 5.092, 6.538], [6.14, 9.698, 7.873], [0.122, 8.522, 5.693], [1.575, 3.25, 16.32], [4.744, 5.787, 8.535], [5.435, 4.437, 5.92], [9.903, 0.354, 8.791], [5.324, 5.912, 11.642], [5.652, 0.36, 5.594], [0.051, 3.935, 6.315], [3.212, 9.529, 12.096], [9.838, 3.474, 7.71], [5.033, 3.026, 10.023], [8.956, 8.503, 7.729], [1.77, 0.208, 10.257], [1.819, 1.748, 15.775], [6.167, 2.328, 9.121], [4.578, 7.365, 8.109], [5.369, 8.294, 5.841], [9.338, 4.465, 5.362], [6.972, 8.359, 11.855], [8.583, 6.984, 5.45], [2.973, 9.179, 6.582], [0.34, 2.474, 10.11], [1.333, 9.26, 6.539], [5.412, 1.902, 7.756], [2.119, 4.913, 13.758], [9.041, 8.372, 6.107], [6.66, 6.769, 11.948], [1.845, 1.586, 6.438], [8.478, 8.604, 12.419], [5.596, 4.886, 7.482], [4.557, 3.188, 11.556], [5.896, 9.984, 9.438], [3.397, 1.702, 6.028], [9.482, 8.73, 15.049], [3.217, 5.222, 8.221], [0.969, 8.95, 8.096], [6.674, 5.241, 5.221], [7.605, 8.339, 23.05], [9.646, 8.219, 17.636], [1.061, 6.6, 23.423], [2.247, 2.783, 19.053], [7.642, 9.411, 14.666], [2.11, 8.608, 17.726], [3.503, 10.096, 23.47], [6.308, 10.088, 23.42], [3.822, 4.841, 21.646], [1.102, 4.852, 21.46], [7.207, 10.015, 18.909], [9.887, 3.015, 19.847], [3.504, 6.59, 23.464], [9.078, 1.342, 21.659], [7.604, 1.339, 23.046], [8.75, 10.093, 23.476], [10.987, 3.466, 18.225], [1.109, 1.343, 21.463], [5.471, 10.145, 15.484], [1.054, 3.104, 23.414], [3.828, 1.341, 21.655], [4.276, 5.188, 17.261], [6.359, 8.333, 21.461], [9.08, 8.346, 21.665], [5.501, 8.362, 19.333], [4.83, 8.357, 17.447], [6.121, 9.089, 13.024], [6.351, 4.838, 21.454], [3.498, 3.095, 23.465], [4.63, 6.642, 19.795], [7.956, 3.494, 16.585], [9.75, 10.082, 19.765], [5.598, 6.578, 16.583], [1.11, 8.357, 21.47], [8.93, 3.048, 14.936], [9.074, 4.847, 21.653], [4.942, 6.59, 21.937], [8.745, 3.092, 23.465], [10.192, 6.596, 21.949], [2.354, 4.845, 23.043], [3.426, 9.722, 16.654], [6.357, 1.335, 21.458], [4.766, 2.956, 19.774], [6.307, 6.584, 23.415], [8.674, 8.348, 19.416], [10.995, 1.05, 14.964], [0.902, 7.121, 18.172], [6.444, 0.682, 17.3], [6.303, 3.091, 23.412], [7.116, 7.351, 18.584], [2.75, 9.399, 14.796], [2.36, 8.346, 23.053], [2.355, 1.345, 23.048], [4.548, 10.074, 19.882], [4.944, 10.092, 21.942], [8.75, 6.589, 23.474], [10.188, 3.096, 21.94], [7.417, 2.22, 18.24], [1.06, 10.104, 23.434], [4.938, 3.092, 21.935], [7.168, 5.274, 16.284], [7.017, 7.682, 15.469], [6.336, 2.315, 15.96], [9.448, 1.834, 13.526], [4.196, 6.757, 15.173], [7.6, 4.84, 23.042], [3.626, 1.439, 19.452], [10.196, 10.096, 21.954], [3.828, 8.344, 21.658], [8.838, 1.36, 19.411], [1.711, 5.285, 18.349], [9.528, 4.582, 17.349], [5.49, 1.411, 14.287], [4.242, 8.332, 13.721], [1.948, 10.866, 13.238], [8.097, 10.508, 16.333], [3.123, 1.588, 14.814], [1.94, 6.625, 11.515], [9.08, 3.032, 11.977], [4.408, 0.808, 17.667], [1.878, 0.607, 16.96], [4.617, 1.852, 12.399], [8.994, 6.772, 16.098], [2.495, 5.34, 15.859], [3.625, 4.756, 19.26], [10.076, 6.91, 19.751], [9.986, 1.618, 17.746], [5.22, 5.761, 10.033], [7.767, 0.774, 13.704], [10.372, 10.436, 12.47], [10.251, 10.144, 16.627], [4.031, 6.725, 12.206]]}, "run_times": ["melt and quench of 2 cells with the learned potential PET-MAD, 64 runs (164 atoms): 2,737 to 4,659 s each on 4 vCPUs (AMD EPYC, Intel Xeon).", "r²SCAN relaxation, 128 runs (164 atoms): 130 to 1,307 s each on 16 vCPUs (AMD EPYC, Intel Xeon).", "HSE06 single point, 4 runs (164 atoms): 473 to 563 s each on 16 vCPUs (AMD EPYC)."]}